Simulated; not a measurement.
{"series": "The ions of ZrCl2(OH)ₙ, in the gas", "what_changes": "the number of OH ligands, n", "about": "These values are gathered from the members' own records, and the series may have further members that aren't given here. A pair of members is compared in the methods that have both. The methods disagree on it if two put it in opposite orders, each by more than any stated margin, and it's otherwise too close to tell if one is within that margin. Signs are counted likewise. A percentage is null where the mean size is within the margin. Agreement between methods doesn't show that they're right.", "quantities": [{"quantity": "the vertical ionisation energy, in eV", "methods_and_checks": ["Single points in PySCF, in a triple-zeta basis with diffuse functions (quadruple zeta for CCSD(T)), on ωB97X-D3(BJ) structures, with a shared spin–orbit shift and, unless the value is vertical, zero-point energy. A member may never have been made. The check that follows covers only the members that are marked as within it. On 24 measured vertical ionisation energies of transition metals' compounds (d⁰ and d¹⁰ halides and oxides, metallocenes and two carbonyls), ωB97M-V is off by a mean of 0.22 eV (2.3%), which passes the limit of 5% that was set beforehand, as do its trends."], "members": [{"member": "ZrCl2", "note": "It's within the check. The lowest state of ZrCl2⁺ at the neutral's structure differs from the neutral's by more than one electron's orbital, so a spectrum's first strong band may be another's.", "ωB97M-V": 7.42, "PBE0-D3(BJ)": 7.54, "r²SCAN-D4": 7.58, "B2GP-PLYP-D3(BJ)": 7.51, "CCSD(T)": 7.57}, {"member": "ZrCl2(OH)", "ωB97M-V": 7.6, "PBE0-D3(BJ)": 7.61, "r²SCAN-D4": 7.56, "B2GP-PLYP-D3(BJ)": 7.58, "CCSD(T)": 7.62}, {"member": "ZrCl2(OH)2", "ωB97M-V": 11.33, "PBE0-D3(BJ)": 10.92, "r²SCAN-D4": 10.64, "B2GP-PLYP-D3(BJ)": 11.2, "CCSD(T)": 11.38}], "agreement": {"margin": 0.05, "all methods": {"on_each_member's_sign": {"agree": 3, "disagree": 0}, "on_each_pair's_order": {"agree": 2, "disagree": 0, "too_close_to_tell": 1}}, "PBE0-D3(BJ) against ωB97M-V": {"on_each_member's_sign": {"agree": 3, "disagree": 0}, "on_each_pair's_order": {"agree": 3, "disagree": 0}, "mean_difference": -0.0933, "mean_absolute_difference_as_percent_of_the_mean_size": 2.0, "mean_absolute_difference_in_changes_between_members_as_percent_of_their_mean_size": 13.6}, "r²SCAN-D4 against ωB97M-V": {"on_each_member's_sign": {"agree": 3, "disagree": 0}, "on_each_pair's_order": {"agree": 2, "disagree": 0, "too_close_to_tell": 1}, "mean_difference": -0.19, "mean_absolute_difference_as_percent_of_the_mean_size": 3.4, "mean_absolute_difference_in_changes_between_members_as_percent_of_their_mean_size": 21.7}, "B2GP-PLYP-D3(BJ) against ωB97M-V": {"on_each_member's_sign": {"agree": 3, "disagree": 0}, "on_each_pair's_order": {"agree": 3, "disagree": 0}, "mean_difference": -0.02, "mean_absolute_difference_as_percent_of_the_mean_size": 0.9, "mean_absolute_difference_in_changes_between_members_as_percent_of_their_mean_size": 5.6}, "CCSD(T) against ωB97M-V": {"on_each_member's_sign": {"agree": 3, "disagree": 0}, "on_each_pair's_order": {"agree": 2, "disagree": 0, "too_close_to_tell": 1}, "mean_difference": 0.0733, "mean_absolute_difference_as_percent_of_the_mean_size": 0.8, "mean_absolute_difference_in_changes_between_members_as_percent_of_their_mean_size": 3.3}}}, {"quantity": "the adiabatic ionisation energy, in eV", "methods_and_checks": ["Single points in PySCF, in a triple-zeta basis with diffuse functions (quadruple zeta for CCSD(T)), on ωB97X-D3(BJ) structures, with a shared spin–orbit shift and, unless the value is vertical, zero-point energy. A member may never have been made. Each ion has the lowest form that any start reached. Other isomers weren't searched for, and may lie lower. The check that follows covers only the members that are marked as within it. On 23 measured adiabatic ionisation energies of transition metals' compounds (small oxides, carbonyls, Cp compounds and three monofluorides), ωB97M-V is off by a mean of 0.22 eV (2.9%), which passes the limit of 5% that was set beforehand, as do its trends."], "members": [{"member": "ZrCl2", "ωB97M-V": 7.2, "PBE0-D3(BJ)": 7.22, "r²SCAN-D4": 7.2, "B2GP-PLYP-D3(BJ)": 7.23, "CCSD(T)": 7.26}, {"member": "ZrCl2(OH)", "ωB97M-V": 7.4, "PBE0-D3(BJ)": 7.35, "r²SCAN-D4": 7.32, "B2GP-PLYP-D3(BJ)": 7.38, "CCSD(T)": 7.43}, {"member": "ZrCl2(OH)2", "ωB97M-V": 10.52, "PBE0-D3(BJ)": 10.35, "r²SCAN-D4": 10.32, "B2GP-PLYP-D3(BJ)": 10.53, "CCSD(T)": 10.65}], "agreement": {"margin": 0.05, "all methods": {"on_each_member's_sign": {"agree": 3, "disagree": 0}, "on_each_pair's_order": {"agree": 3, "disagree": 0}}, "PBE0-D3(BJ) against ωB97M-V": {"on_each_member's_sign": {"agree": 3, "disagree": 0}, "on_each_pair's_order": {"agree": 3, "disagree": 0}, "mean_difference": -0.0667, "mean_absolute_difference_as_percent_of_the_mean_size": 1.0, "mean_absolute_difference_in_changes_between_members_as_percent_of_their_mean_size": 5.7}, "r²SCAN-D4 against ωB97M-V": {"on_each_member's_sign": {"agree": 3, "disagree": 0}, "on_each_pair's_order": {"agree": 3, "disagree": 0}, "mean_difference": -0.0933, "mean_absolute_difference_as_percent_of_the_mean_size": 1.1, "mean_absolute_difference_in_changes_between_members_as_percent_of_their_mean_size": 6.0}, "B2GP-PLYP-D3(BJ) against ωB97M-V": {"on_each_member's_sign": {"agree": 3, "disagree": 0}, "on_each_pair's_order": {"agree": 3, "disagree": 0}, "mean_difference": 0.00667, "mean_absolute_difference_as_percent_of_the_mean_size": 0.2, "mean_absolute_difference_in_changes_between_members_as_percent_of_their_mean_size": 1.5}, "CCSD(T) against ωB97M-V": {"on_each_member's_sign": {"agree": 3, "disagree": 0}, "on_each_pair's_order": {"agree": 3, "disagree": 0}, "mean_difference": 0.0733, "mean_absolute_difference_as_percent_of_the_mean_size": 0.9, "mean_absolute_difference_in_changes_between_members_as_percent_of_their_mean_size": 3.0}}}, {"quantity": "the adiabatic electron affinity, in eV", "methods_and_checks": ["Single points in PySCF, in a triple-zeta basis with diffuse functions (quadruple zeta for CCSD(T)), on ωB97X-D3(BJ) structures, with a shared spin–orbit shift and, unless the value is vertical, zero-point energy. A member may never have been made. Each ion has the lowest form that any start reached. Other isomers weren't searched for, and may lie lower. The check that follows covers only the members that are marked as within it. On 36 measured adiabatic electron affinities of transition metals' compounds (mostly oxides and carbonyls, with only two halides), ωB97M-V is off by a mean of 0.20 eV (9.8%), which passes the limit of 12% that was set beforehand, as do its trends."], "members": [{"member": "ZrCl2", "ωB97M-V": 1.56, "PBE0-D3(BJ)": 1.27, "r²SCAN-D4": 1.33, "B2GP-PLYP-D3(BJ)": 1.47, "CCSD(T)": 1.58}, {"member": "ZrCl2(OH)", "ωB97M-V": 1.0, "PBE0-D3(BJ)": 0.87, "r²SCAN-D4": 0.82, "B2GP-PLYP-D3(BJ)": 0.98, "CCSD(T)": 1.09}, {"member": "ZrCl2(OH)2", "ωB97M-V": 0.52, "PBE0-D3(BJ)": 0.49, "r²SCAN-D4": 0.51, "B2GP-PLYP-D3(BJ)": 0.43, "CCSD(T)": 0.47}], "agreement": {"margin": 0.05, "all methods": {"on_each_member's_sign": {"agree": 3, "disagree": 0}, "on_each_pair's_order": {"agree": 3, "disagree": 0}}, "PBE0-D3(BJ) against ωB97M-V": {"on_each_member's_sign": {"agree": 3, "disagree": 0}, "on_each_pair's_order": {"agree": 3, "disagree": 0}, "mean_difference": -0.15, "mean_absolute_difference_as_percent_of_the_mean_size": 14.6, "mean_absolute_difference_in_changes_between_members_as_percent_of_their_mean_size": 25.0}, "r²SCAN-D4 against ωB97M-V": {"on_each_member's_sign": {"agree": 3, "disagree": 0}, "on_each_pair's_order": {"agree": 3, "disagree": 0}, "mean_difference": -0.14, "mean_absolute_difference_as_percent_of_the_mean_size": 13.6, "mean_absolute_difference_in_changes_between_members_as_percent_of_their_mean_size": 21.2}, "B2GP-PLYP-D3(BJ) against ωB97M-V": {"on_each_member's_sign": {"agree": 3, "disagree": 0}, "on_each_pair's_order": {"agree": 3, "disagree": 0}, "mean_difference": -0.0667, "mean_absolute_difference_as_percent_of_the_mean_size": 6.5, "mean_absolute_difference_in_changes_between_members_as_percent_of_their_mean_size": 6.7}, "CCSD(T) against ωB97M-V": {"on_each_member's_sign": {"agree": 3, "disagree": 0}, "on_each_pair's_order": {"agree": 3, "disagree": 0}, "mean_difference": 0.02, "mean_absolute_difference_as_percent_of_the_mean_size": 5.2, "mean_absolute_difference_in_changes_between_members_as_percent_of_their_mean_size": 13.5}}}, {"quantity": "the peak of the total cross section for ionisation by electrons, in Å²", "methods_and_checks": ["The binary-encounter-Bethe (BEB) model, on PySCF's Hartree–Fock orbitals with its threshold moved to DFT's ionisation energy, or on G₀W₀'s levels from ωB97X-D3(BJ). Both have core potentials beyond Ne. On 1 measured peak cross section of a transition metal's compound, BEB on Hartree–Fock's levels is off by 0.30 Å² (2.0%), but that is too few to judge."], "members": [{"member": "ZrCl2", "BEB on Hartree–Fock's levels": 11.1, "BEB on G₀W₀'s levels": 12.5}, {"member": "ZrCl2(OH)", "BEB on Hartree–Fock's levels": 12.1, "BEB on G₀W₀'s levels": 13.7}, {"member": "ZrCl2(OH)2", "BEB on Hartree–Fock's levels": 13.1, "BEB on G₀W₀'s levels": 15.1}], "agreement": {"BEB on G₀W₀'s levels against BEB on Hartree–Fock's levels": {"on_each_member's_sign": {"agree": 3, "disagree": 0}, "on_each_pair's_order": {"agree": 3, "disagree": 0}, "mean_difference": 1.67, "mean_absolute_difference_as_percent_of_the_mean_size": 13.8, "mean_absolute_difference_in_changes_between_members_as_percent_of_their_mean_size": 30.0}}}, {"quantity": "the mean static electronic polarisability, in Å³", "methods_and_checks": ["ωB97M-V without its VV10 term, in PySCF, with all electrons in x2c-TZVPPall and diffuse functions. The polarisability is the electronic part alone, from the dipole in small static fields. The check that follows covers only the members that are marked as within it. On 16 measured polarisabilities (of hydrides, halides, three metallocenes and OsO4), ωB97M-V is off by a mean of 0.31 Å³ (3.6%), which passes the limit of 6% that was set beforehand, as do its trends."], "members": [{"member": "ZrCl2", "ωB97M-V": 13.9}, {"member": "ZrCl2(OH)", "ωB97M-V": 11.5}, {"member": "ZrCl2(OH)2", "ωB97M-V": 11.3}]}]}